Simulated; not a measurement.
{"formula": "Bi2O3", "space_group": "P2_1/c", "property": "an error bar on a formation energy", "method": {"name": "BEEF-vdW's ensemble, starting from the crystal as relaxed in r²SCAN", "program": "VASP 6.6.1", "settings": {"compare": "elements"}, "run_in": "BEEF-vdW", "as_run": ["Energies in BEEF-vdW, by VASP. Each spread is one standard deviation over its ensemble of functionals, with the structures and densities held.", "The crystal was relaxed again in BEEF-vdW, and its volume grew by 5.8%."], "by_quantity": ["formation energy: BEEF-vdW, with its ensemble's spread"], "in_general": "The crystal, its elements and competing phases are relaxed in BEEF-vdW, which has an ensemble of variants (Wellendorff et al., 2012). All variants are GGAs with the same dispersion, so their spread misses shared errors. Of our 124 nonmagnetic compounds, 65% had a measured enthalpy within one spread. BEEF-vdW's formation enthalpies averaged 0.18 eV per atom too shallow for insulators, 0.12 for carbides, nitrides and borides, and about right for intermetallics. VASP gives the energies, their parts, forces and stresses, and ASE makes the ensemble's members from the parts. Our own scripts step the structures to their minima, take differences between phases, and work out the members' spread and shares."}, "notes": ["Energies in BEEF-vdW, by VASP. Each spread is one standard deviation over its ensemble of functionals, with the structures and densities held.", "It wasn't set against any competing phase."], "values": {"formation_energy_in_BEEF-vdW_in_eV_per_atom": -1.231, "spread_of_the_formation_energy_over_BEEF-vdW's_ensemble_in_eV_per_atom": 0.185}, "structure": {"cell": {"a": 5.87, "b": 8.222, "c": 7.514, "beta": 112.94}, "sites": [["Bi", "4e", 0.0239, 0.1821, 0.3623], ["Bi", "4e", 0.4589, 0.5419, 0.723], ["O", "4e", 0.232, 0.5288, 0.9911], ["O", "4e", 0.2652, 0.5478, 0.3731], ["O", "4e", 0.277, 0.1963, 0.2084]], "relaxed_in": "r²SCAN", "starting_structure": "a measured one from the Crystallography Open Database"}, "notes_on_the_results": {"notes": ["The crystal was relaxed again in BEEF-vdW, and its volume grew by 5.8%.", "Formation energy: −1.231 eV per atom, with a spread of 0.185, from rhombohedral Bi (space group R-3m) and O₂ molecules."], "on_the_method": {"uncertainty_of_the_calculation": {"formation energy": "0.18 eV per atom"}}}, "run_times": {"this_calculation": ["VASP, BEEF-vdW single point (20 atoms, 20 k-points, light settings): 87 s on 32 vCPUs (AMD EPYC).", "The learned potential PET-OMat, finite-difference Hessian to precondition DFT's relaxation, 3 runs (20 atoms): 9 to 11 s each on 4 vCPUs (Intel Xeon), summing to 30 s.", "VASP, BEEF-vdW relaxation, 3 runs (20 atoms): from 3.1 min (20 k-points, 3 steps) to 6.2 min (20 k-points, 4 steps) on 32 vCPUs, summing to 15 min.", "VASP, BEEF-vdW single point with its error ensemble (20 atoms, 60 k-points): 2.3 min on 32 vCPUs (Intel Xeon).", "VASP, BEEF-vdW single point with its error ensemble, 2 runs (2 atoms): 79 s (320 k-points) and 4.4 min (1 k-point, spin-polarised) on 16 vCPUs (AMD EPYC).", "Together these used 12 vCPU-hours."]}}